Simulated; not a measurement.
{"formula": "NaCePd2In4", "space_group": "Amm2", "property": "magnetic ground state among collinear orders", "method": {"name": "r²SCAN", "program": "dft", "known_error": "On compounds of Ce, Yb and the actinides in our tests, it told rightly whether a magnet has a net moment or is an antiferromagnet in 29 of 41, and gave moments to 30 of 43 that have no magnetic order. Its competing phases and elements may have used any of our builds. Put on one zero, their energies agreed within 0.13 meV per atom in nine of ten, but about one magnetic run in fifty ended in another state."}, "notes": ["The moments are spins alone, and a site's is that within a sphere whose radius is about 0.4 of its atom's shortest bond.", "The polarisation is averaged over about 0.1 eV.", "r²SCAN leaves the 4f electron of trivalent Ce at the Fermi level, which can make an insulator a metal. A partly filled 4f shell has several states in r²SCAN, and a calculation can end in one that is up to 0.1 eV per atom above the lowest.", "r²SCAN can give a metal moments that are too large, or that the real one lacks, and can choose the wrong order.", "The moment on Ce is the spin alone, without the orbital moment, which opposes the spin and is usually larger."], "caution": "Some of these results are doubtful; see the notes after them.", "structure": {"cell": {"a": 7.767, "b": 4.549, "c": 10.275}, "sites": [["Na", "2a", 0, 0, 0], ["Ce", "2b", 0.5, 0, 0.1355], ["Pd", "2a", 0, 0, 0.2784], ["Pd", "2b", 0.5, 0, 0.8559], ["In", "4c", 0.1906, 0, 0.7154], ["In", "4c", 0.2935, 0, 0.4256]], "relaxed_in": "r²SCAN", "starting_structure": "a calculated one from the Open Quantum Materials Database"}, "values": {"magnetic_order": "ferromagnetic", "kind_of_order_is_decided_in_this_method": false, "net_moment_μB_per_formula_unit": 1.12, "magnetisation_T": 0.072, "site_moments_μB": {"Ce": 1.02}, "spin_polarisation_at_fermi_level_percent": 10, "list_of_orders": [{"order": "spins opposed in half of the Ce–Ce pairs at 4.55 Å, 3/4 at 5.62 Å and half at 7.77 Å", "energy_meV_per_magnetic_atom": -90}, {"order": "parallel spins", "energy_meV_per_magnetic_atom": 0}, {"order": "spins opposed in none of the Ce–Ce pairs at 4.55 Å, all at 5.62 Å and none at 7.77 Å", "energy_meV_per_magnetic_atom": 0.6}, {"order": "spins opposed in none of the Ce–Ce pairs at 4.55 Å, all at 5.62 Å and all at 7.77 Å", "energy_meV_per_magnetic_atom": 1.2}, {"order": "spins opposed in all of the Ce–Ce pairs at 4.55 Å, half at 5.62 Å and none at 7.77 Å", "energy_meV_per_magnetic_atom": 9.6}]}, "ground_state": {"method": "r²SCAN", "program": "dft", "energy_above_hull_meV_per_atom": 0}, "notes_on_the_results": {"notes": ["By their coarse meshes of k-points, the list's energies can be several meV off.", "The magnetic order is undecided, since the lowest states are too close to rank with confidence. One of them has opposed spins and no net moment, and the values are for another.", "This is the lowest state found from eight collinear starts. The list's distances and energies, per Ce, are from rougher runs with fewer k-points, on the structure relaxed from parallel spins. With the full k-points, and relaxed only where that promised a gain, the best other state lies 3.6 meV per Ce higher. The list leaves out further states, from +93 up.", "The rougher runs and the final ones disagree by far more than their k-points explain, so they probably reached different fillings of the orbitals. So the differences from parallel spins in the list aren't couplings of the spins, and the order is in doubt."]}}